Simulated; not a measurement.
{"formula": "BiHfSe", "space_group": "C2/m", "property": "Bader charges", "method": {"name": "r²SCAN+rVV10, with Bader's analysis of the density", "program": "our DFT code", "known_error": "In our tests on over 100 crystals, our DFT code's and VASP's mean charges of an element differed by 0.01 e in the median, and by about 0.3 e at most, in perchlorates, where our DFT code's match a calculation with all the electrons."}, "notes": ["A Bader charge is not an oxidation state: in a salt it's usually smaller, and in an alloy it also counts how the atoms share the space.", "Our own script averages the atoms' charges, and gives any maximum of the density on a bond between two like atoms of a non-metal or metalloid to those atoms.", "Electrons between the atoms, as in an electride, count as an atom's unless the density has a maximum there.", "The values leave out spin–orbit coupling."], "values": {"mean_charges_e": {"Bi": -0.6, "Hf": 1.69, "Se": -1.08}, "mean_basin_volumes_Å3": {"Bi": 33.3, "Hf": 15.2, "Se": 29.1}}, "structure": {"cell": {"a": 14.081, "b": 3.565, "c": 6.533, "beta": 108.86}, "sites": [["Bi", "4i", 0.0129, 0, 0.2579], ["Hf", "4i", 0.353, 0, 0.9367], ["Se", "4i", 0.2838, 0, 0.2672]], "relaxed_in": "r²SCAN+rVV10", "starting_structure": "a calculated one from the Alexandria database"}, "ground_state": {"method": "r²SCAN+rVV10", "program": "our DFT code", "energy_above_hull_meV_per_atom": 82, "magnetic_order": "none"}, "notes_on_the_results": {"notes": ["The remaining notes are on the crystal's structure and ground state.", "Spin–orbit coupling takes the ground state's density of states at the Fermi level from 0.26 to 0.32 per eV per atom."]}, "run_times": {"this_property": ["Our DFT code, r²SCAN+rVV10 single point with Bader charges (6 atoms, 648 k-points): 17 s on 16 vCPUs (Intel Xeon)."]}}